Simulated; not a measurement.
{"property": "core-level binding energies and their shifts (XPS)", "surface": "bare monoclinic HfO₂(001)", "species": "B2H6 (diborane), adsorbed whole. 1 of its H is bonded to 1 Hf of the surface. Within the slab 1 Hf–O bond opened and 1 Hf–O bond formed.", "structure_from": "r²SCAN+rVV10 in our DFT code relaxed it, after a search with a learned potential. It's the lowest structure found in which the adsorbate stays whole, but the search also met a lower product of a reaction. In that functional it lies at -0.91 eV from the clean slab and the free adsorbate.", "series": ["Core levels after adsorption of B2H6 on monoclinic HfO₂(001), changing how the surface is ended"], "slab": "The slab was cut from the bulk crystal, with 4 trilayers, of which the lowest is held. Its back is bare and relaxed. Here its cell has 64 O, 32 Hf, 2 B and 6 H in all, on 1.06 nm², which makes 0.95 of the added species per nm². The clean face is metastable, as a rearranged form of a slab of 96 atoms lies about 0.4 eV lower in r²SCAN+rVV10.", "definition": "A binding energy is the energy that takes one electron out of that atom's core shell, with the other electrons relaxed and the nuclei held, as in the main line of an X-ray photoelectron spectrum (XPS). It counts from the clean face's vacuum level, with the substrate's own lines held where they are on the clean face, as spectra are aligned in practice. A measured spectrum counts from the sample's Fermi level, and so lies several eV lower, so it's the distances between the lines here, the substrate's included, that compare with one. A shift is this line less the other, so that a positive one is a higher binding energy. Its initial-state part is the change in the depth of the shell's Kohn–Sham level without a hole, and its final-state part is the rest, which is negative where the hole is better screened. Satellites, multiplets and vibrations are left out.", "method": "Plane-wave PAW DFT in VASP 6.6.1, in r²SCAN, HSE06 and PBEsol, all on that one structure, with a cutoff of 450 eV, real-space projectors, Gaussian smearing of 0.05 eV, the Γ point, and the Coulomb kernel cut off across the vacuum. The PAW files are O, Hf_sv_GW, B and H. Each energy is the difference of two self-consistent total energies, with and without the hole (ΔSCF). The hole is spherical and has no spin, and the rest of the core is frozen. The runs have no spin. The electron leaves the slab. Our own classical correction turns the thin slab, with a hole in every cell, into a thick solid with one hole. It treats the hole as a charge in a layered dielectric (after Komsa and Pasquarello, Phys. Rev. Lett. 110, 095505, 2013), whose permittivity is the slab's own answer to a field in r²SCAN. With a hole the bands' fillings are held, with few or no empty bands, so VASP's warnings of too few bands and of their order are expected. The energy is minimised until a step gains under 3 meV, or for at most 16 steps (twice, if those still gain over 30), in PBEsol from the ground state's orbitals, and then in each other functional from the last one's. That aims at the state which grows out of the ground state, though where the hole pulls an empty level down, electrons can drift into it. Charges are Bader's, from critic2, and count the hole's own. They're only a rough guide to a shift, since a hole makes its atom's basin swell, and the border between two atoms of one element moves easily. So a species' gain of Bader electrons overstates what the hole draws from the slab, most of all where its atom is bonded to the surface. A bond here is a distance within about 0.4 Å of the sum of two covalent radii.", "scale": "The calculation gives only differences, so each functional is made to match one measured line of each element, which no shift depends on: B 1s at 199.98 eV in BCl3 gas (as given by Beach, 1985); Hf 4f7/2 at 14.2 eV from the Fermi level in hafnium (as given by the X-Ray Data Booklet), with HSE06 made to match r²SCAN on HfCl4 gas instead; O 1s at 539.9 eV in H2O gas (as given by Ozaki et al., 2016). ", "known_errors": "Our lab check was on OH, water and small molecules on oxides, half of them on TiO₂. r²SCAN missed 14 measured shifts between two lines of one element in one sample by 0.30 eV on average, or 11% of their mean size (HSE06 by 0.31 eV and PBEsol by 0.29 eV), and by 1.1 at most, and had the right sign in 14 of the 14 of 0.2 eV or more. It missed 4 distances between lines of unlike elements by 0.34 eV on average, or 0.16% (HSE06 by 0.26 eV and PBEsol by 0.53 eV), and by 0.5 at most. That met our own marks. It had no case like this one, with such a species on this sort of substrate, so these values' errors may be larger. A transition metal's own line in a compound is less sure: r²SCAN missed 6 measured shifts of Ti, Cr, Fe and Co between gases by 0.45 eV on average, or 18% (HSE06 by 0.30 eV). The scale of Hf is set in a metallic crystal, and carries over to other materials less well. On such scales r²SCAN's binding energies of gases were off from measurements by -0.1 to +0.1 eV for Sn, -1.2 to -0.3 eV for Ti, -1.1 to -0.3 eV for Cr, +0.3 to +0.4 eV for Fe and +0.2 to +0.9 eV for Co (at most 0.3%), and no other element was tested. A distance between such a line and another element's has that error too, and shifts between like compounds should be surer. On the molecules by which we chose the PAW files, r²SCAN's shifts differed on average from those of all-electron PySCF, whose whole core relaxes, by 0.10 eV for B (3%; 5 molecules; 0.12 eV in the final-state part alone), 0.04 eV for Hf (2%; 3 molecules; 0.25 eV in the final-state part alone) and 0.03 eV for O (2%; 8 molecules; 0.05 eV in the final-state part alone). In tests on a few insulators and semiconductors, a line moved by 0.03 eV on average and 0.16 at most with the holes twice as far apart, at the same coverage (21 holes, in PBEsol); by 0.03 eV on average and 0.10 at most with a thicker slab (9 holes, in PBEsol); by 0.01 eV on average and 0.08 at most with a finer k-mesh (15 holes, in PBEsol); by 0.03 eV on average and 0.13 at most with a cutoff of 600 eV and exact projectors (9 holes, in r²SCAN). Between our thin slabs of one compound, the distance of the substrate's own lines from each other varies by up to about 0.4 eV (0.7 in SrTiO₃). No shift of a surface species from a free molecule was checked against measurements, and such a one also has the error of the face's vacuum level. The lines are for this coverage, and include the field of the species in the other cells. In three PBEsol tests outside metals, a quarter of the coverage moved a line by 0.14 to 0.37 eV, or 14 to 27% of the species' change to the vacuum level. A line also depends on its structure: bonds 0.02 Å shorter moved one molecule's Hf 4f by 0.22 eV.", "substrate": {"about": "Its own lines are of a hole on one atom near the clean slab's middle, which is only 5 Å under its outermost atoms, moved by their initial-state shifts to the mean of that element's atoms there.", "binding_energy_eV": {"Hf 4f7/2": {"r²SCAN": 22.11, "HSE06": 22.1, "PBEsol": 21.76}, "O 1s": {"r²SCAN": 536.05, "HSE06": 536.04, "PBEsol": 536.18}}, "standard_deviation_of_those_atoms'_levels_in_r²SCAN_eV": {"Hf": 0.02, "O": 0.19}, "electronic_permittivity_in_the_slab's_middle_in_r²SCAN": 4.2, "change_of_the_vacuum_level_from_the_clean_face's_in_r²SCAN_eV": -0.35}, "lines": [{"line": "B 1s", "atom": "B1", "which_is": "B in B2H6, bonded to 4 H and B", "atoms_like_it_with_itself": 1, "bond_lengths_ang": {"H": [1.18, 1.2, 1.33, 1.33], "B": [1.7]}, "height_over_the_clean_face's_outermost_heavy_atom_ang": 1.8, "binding_energy_eV": {"r²SCAN": 196.35, "HSE06": 196.29, "PBEsol": 196.42}, "shifts": [{"from": "free B2H6's B bonded to 4 H and B", "eV": {"r²SCAN": -0.45, "HSE06": -0.35, "PBEsol": -0.59}, "initial-state_part_in_r²SCAN_eV": 1.3, "final-state_part_in_r²SCAN_eV": -1.75}], "in_r²SCAN": {"bader_charge_without_and_with_the_hole_e": [1.8, -0.24], "species'_gain_of_bader_electrons_with_the_hole": 0.26, "correction_for_the_hole's_images_already_included_eV": 3.26}}, {"line": "B 1s", "atom": "B2", "which_is": "B in B2H6, bonded to 4 H and B", "atoms_like_it_with_itself": 1, "bond_lengths_ang": {"H": [1.18, 1.22, 1.31, 1.31], "B": [1.7]}, "height_over_the_clean_face's_outermost_heavy_atom_ang": 1.5, "binding_energy_eV": {"r²SCAN": 196.79, "HSE06": 196.72, "PBEsol": 196.85}, "shifts": [{"from": "free B2H6's B bonded to 4 H and B", "eV": {"r²SCAN": -0.01, "HSE06": 0.08, "PBEsol": -0.16}, "initial-state_part_in_r²SCAN_eV": 1.75, "final-state_part_in_r²SCAN_eV": -1.76}], "in_r²SCAN": {"bader_charge_without_and_with_the_hole_e": [1.8, -0.2], "species'_gain_of_bader_electrons_with_the_hole": 0.23, "correction_for_the_hole's_images_already_included_eV": 3.24}}, {"line": "Hf 4f7/2", "atom": "Hf3", "which_is": "surface Hf bonded to 4 O and H", "atoms_like_it_with_itself": 1, "bond_lengths_ang": {"O": [1.9, 1.94, 2.03, 2.08], "H": [2.2]}, "height_over_the_clean_face's_outermost_heavy_atom_ang": -0.9, "binding_energy_eV": {"r²SCAN": 22.46, "HSE06": 22.47, "PBEsol": 22.1}, "shifts": [{"from": "the substrate's own line", "eV": {"r²SCAN": 0.35, "HSE06": 0.37, "PBEsol": 0.34}, "initial-state_part_in_r²SCAN_eV": 0.16, "final-state_part_in_r²SCAN_eV": 0.19}], "in_r²SCAN": {"bader_charge_without_and_with_the_hole_e": [2.5, 2.63], "correction_for_the_hole's_images_already_included_eV": 2.89}}, {"line": "O 1s", "atom": "O4", "which_is": "surface O bonded to 2 Hf", "atoms_like_it_with_itself": 1, "bond_lengths_ang": {"Hf": [1.95, 2.04]}, "height_over_the_clean_face's_outermost_heavy_atom_ang": 0.0, "binding_energy_eV": {"r²SCAN": 535.04, "HSE06": 534.99, "PBEsol": 535.22}, "shifts": [{"from": "the substrate's own line", "eV": {"r²SCAN": -1.0, "HSE06": -1.05, "PBEsol": -0.96}, "initial-state_part_in_r²SCAN_eV": -1.01, "final-state_part_in_r²SCAN_eV": 0.01}], "in_r²SCAN": {"bader_charge_without_and_with_the_hole_e": [-1.25, -0.75], "correction_for_the_hole's_images_already_included_eV": 2.94}}, {"line": "Hf 4f7/2", "atom": "Hf5", "which_is": "surface Hf bonded to 6 O", "atoms_like_it_with_itself": 1, "bond_lengths_ang": {"O": [2.04, 2.06, 2.12, 2.14, 2.15, 2.25]}, "height_over_the_clean_face's_outermost_heavy_atom_ang": -0.8, "binding_energy_eV": {"r²SCAN": 21.94, "HSE06": 21.92, "PBEsol": 21.62}, "shifts": [{"from": "the substrate's own line", "eV": {"r²SCAN": -0.17, "HSE06": -0.18, "PBEsol": -0.14}, "initial-state_part_in_r²SCAN_eV": -0.31, "final-state_part_in_r²SCAN_eV": 0.14}], "in_r²SCAN": {"bader_charge_without_and_with_the_hole_e": [2.65, 2.78], "correction_for_the_hole's_images_already_included_eV": 2.88}}], "agreement_of_the_functionals": {"shifts_whose_sign_they_agree_on": 4, "shifts_whose_sign_they_disagree_on": 0, "other_shifts_within_0.1_eV_of_zero_in_one_or_more": 1, "their_mean_span": "0.13 eV, or 32% of the shifts' mean size"}, "clean_face's_top_atoms'_binding_energies_in_r²SCAN_eV": ["O bonded to 2 Hf, 0.3 Å deep: 535.15", "Hf bonded to 5 O, 0.9 Å deep: 22.14", "Hf bonded to 6 O, 1.1 Å deep: 21.97", "O bonded to 3 Hf, 1.7 Å deep: 536.33", "O bonded to 4 Hf, 2.0 Å deep: 536.36", "O bonded to 4 Hf, 2.6 Å deep: 536.13"], "structure": {"about": "In Å, with z along the outward normal. The atoms with lines are numbered, and the rest of the species and the slab's nearest atoms follow.", "cell_ang": [[10.179, 0.0, 0.0], [0.0, 10.368, 0.0], [0.0, 0.0, 23.0]], "atoms": ["B1 0.00 0.00 0.00", "B2 -0.31 -1.65 -0.27", "Hf3 -1.63 -0.36 -2.63", "O4 2.00 -1.93 -1.81", "Hf5 3.49 -0.74 -2.56", "H 0.58 0.44 0.93", "H 0.76 -0.94 -0.55", "H -0.47 0.76 -0.80", "H -0.96 -1.95 -1.26", "H -0.97 -0.79 0.48", "H 0.00 -2.58 0.40", "O -2.84 0.76 -1.68", "O -0.17 0.68 -3.36", "Hf 1.78 -3.47 -2.97", "O -2.14 -2.07 -3.61", "O 2.45 0.84 -1.73", "O -2.54 0.43 -4.32", "O 5.21 -1.88 -2.08", "O 4.86 0.69 -3.37", "O 3.16 -2.23 -4.07", "O 2.53 0.30 -4.31", "O 0.08 3.34 -2.01", "Hf 1.30 2.00 -2.84", "O 2.66 -4.86 -1.80", "O -2.63 -4.52 -1.74", "O 0.66 -2.40 -4.61", "O -0.06 -4.36 -3.24", "Hf -3.88 1.98 -2.90", "Hf -0.97 1.50 -5.24", "Hf 4.05 1.44 -5.17", "Hf -3.75 -3.22 -2.86", "Hf 1.88 -1.15 -5.60", "Hf -3.26 -1.09 -5.61"]}, "run_times": ["the ground state of a slab in VASP, in PBEsol and then r²SCAN and then HSE06, with its answer to a field (104 atoms): 1,802 s on 16 vCPUs (Intel Xeon).", "a core hole of a slab in VASP, in PBEsol and then r²SCAN and then HSE06, 5 runs (104 atoms): 1,014 to 1,256 s each on 16 vCPUs (AMD EPYC, Intel Xeon)."]}